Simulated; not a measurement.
{"formula": "Yb3Ge5", "space_group": "P-62m", "property": "plasma frequency and Fermi velocity", "method": {"name": "r²SCAN", "program": "The DFT code and BoltzTraP2 26.3.1", "known_error": "In our tests on 28 metals, its plasma frequencies missed the measured ones by 13% in the median and were mostly too high, most of all in the magnets Fe and FeSn, at 1.7 and 2.6 times the measured."}, "notes": ["BoltzTraP2 interpolated the bands from 288 irreducible k-points. The sums over the Fermi surface are at 300 K, without spin–orbit coupling. The plasma frequency is Drude's, unscreened. All electrons are taken to have one mean free path λ, which isn't calculated. Correlations that make electrons heavier are left out.", "The remaining notes are on the crystal's structure and ground state.", "r²SCAN binds trivalent Yb too weakly, by about 0.6 eV for each Yb atom beyond its usual error, and divalent YbCl₂ by 0.4, in our tests against measurement. It also puts Yb's filled 4f levels too high, which narrows the gap of a compound of divalent Yb or closes it."], "caution": "The crystal's structure or ground state is in some doubt; see the notes after the results.", "structure": {"cell": {"a": 6.868, "c": 4.188}, "sites": [["Yb", "3f", 0.3563, 0, 0], ["Ge", "2d", "1/3", "2/3", 0.5], ["Ge", "3g", 0.7354, 0, 0.5]], "relaxed_in": "r²SCAN", "starting_structure": "a calculated one from the Materials Project"}, "values": {"plasma_frequency_eV": 2.68, "rms_fermi_velocity_1e5_m_per_s": 3.08, "resistivity_times_mean_free_path_1e-16_ohm_m2": 23.1, "lowest_plasma_frequency_eV": 2.61, "highest_plasma_frequency_eV": 2.71, "resistivity_times_mean_free_path_along_best_axis_1e-16_ohm_m2": 20.2, "resistivity_times_mean_free_path_along_worst_axis_1e-16_ohm_m2": 24.9}, "ground_state": {"method": "r²SCAN", "program": "dft", "energy_above_hull_meV_per_atom": 0, "magnetic_order": "none"}, "notes_on_the_results": {"notes": ["The plasma frequency is 2.71 eV in the ab plane and 2.61 along c, with a root mean square of 2.68. On their own k-mesh, these sums have 0.62 states per eV and atom at the Fermi level.", "The resistivity times λ is 24.9 × 10⁻¹⁶ Ω m² in the ab plane and 20.2 along c, with a harmonic mean of 23.1.", "The remaining notes are on the crystal's structure and ground state.", "Only estimates put some other structures of this formula higher, so one may still be lower. They rest partly on a stored DFT result in the DFT code's r²SCAN, and partly on a structure that a learned potential relaxed, and DFT didn't.", "Spin–orbit coupling takes the ground state's density of states at the Fermi level from 0.68 to 2.06 per eV per atom. So large a change may come from a sharp peak, and is then unreliable."]}, "run_times": {"this_property": ["r²SCAN single point with band energies, 2 runs (8 atoms, 360 k-points): 54 s (bands at 48 k-points) and 77 s (bands at 126 k-points) on 4 vCPUs (AMD EPYC).", "r²SCAN single point with band energies, 3 runs (8 atoms, 360 k-points): from 28 s to 35 s (both of those: bands at 320 k-points) on 16 vCPUs (AMD EPYC), summing to 92 s.", "BoltzTraP2, band interpolation and Boltzmann transport, 3 runs (8 atoms, 23 bands): from 20 s (288 irreducible k-points) to 23 s (48 irreducible k-points) on 4 vCPUs (Intel Xeon), summing to 64 s.", "Together these used 38 vCPU-minutes."]}}